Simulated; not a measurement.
{"formula": "NpPtSb", "space_group": "F-43m", "property": "relaxed structure and formation energy", "method": {"name": "r²SCAN", "program": "dft", "known_error": "On compounds of Pa to Cm in our tests, with or without rVV10, it missed over 50 measured formation enthalpies by 0.07 to 0.08 eV per atom and 147 volumes by 2.2% on average."}, "notes": ["A learned potential took the relaxation's first steps, and DFT finished it. No distortion of lower symmetry was looked for, except any that an order of spins or orbitals brings, so the crystal may be unstable against one.", "The values with spin–orbit coupling rest on a further run, with no atom moved and the spins started along c. All the others leave it out. With Pa to Cm we haven't tested the coupling's effect on the formation energy against measurement, and it can differ much between functionals and between programs.", "The hull is built from a list of measured and predicted phases of these elements, in the same method. Most of those were relaxed by a learned potential and then loosely by DFT, which in a few left the potential's cell as it was.", "In our tests the cohesive energies of 22 transition metals missed by 0.4 eV per atom on average, and a compound carries its elements' errors in proportion.", "In our tests the cohesive energies of Th to Cm missed by up to 1 eV per atom.", "The formation energy is relative to α-Np, fcc Pt and rhombohedral Sb.", "Our list of phases has no other structure of this formula, so none was compared.", "A partly filled 5f shell has several states in r²SCAN, and a calculation can end in one that is up to 0.1 eV per atom above the lowest, with another gap and another ranking of the magnetic orders.", "The moments on neptunium are the spins alone, without the orbital moment, which opposes the spin and is usually as large or larger. The real moments on neptunium, and their order, may be quite different, or they may vanish.", "Neptunium has no stable isotope, so this crystal is radioactive.", "Its gap is called direct or indirect in the zone of the magnetic cell, which is twice as large as the crystal's primitive cell and folds its bands.", "With spin–orbit coupling a gap in r²SCAN is usually too narrow, so it needn't be nearer the real one than the gap without.", "r²SCAN can choose the wrong magnetic order, or give one to a crystal that really has none."], "caution": "Some of these results are doubtful; see the notes after them.", "values": {"formation_energy_eV_per_atom": -1.079, "energy_above_hull_meV_per_atom": 0, "cohesive_energy_eV_per_atom": 5.27, "band_gap_eV": 0.14, "gap_is_direct": true, "least_direct_gap_eV": 0.14, "density_g_per_cm3": 12.29, "volume_Å3_per_atom": 24.95, "magnetic_order": "antiferromagnetic", "kind_of_order_is_decided_in_this_method": true, "net_moment_μB_per_formula_unit": 0.0, "formation_energy_with_spin_orbit_eV_per_atom": -1.023, "band_gap_with_spin_orbit_eV": 0.0, "dimensions_of_bonding": 3, "is_polar": false, "nearest_neighbours_Å": {"Np–Pt": 2.9, "Pt–Sb": 2.9}, "neighbours": {"Np": "4 Pt at 2.90 Å and 6 Sb at 3.34 Å", "Pt": "4 Sb at 2.90 Å and 4 Np at 2.90 Å", "Sb": "4 Pt at 2.90 Å and 6 Np at 3.34 Å"}, "lowest_mixture_of_other_formulas": [{"formula": "Np3Pt3Sb4", "space_group": "I-43d", "share_of_atoms": 0.833, "formation_energy_eV_per_atom": -0.985, "structure_is_by_analogy": true}, {"formula": "NpPt", "space_group": "Pnma", "share_of_atoms": 0.167, "formation_energy_eV_per_atom": -1.07}], "energy_above_that_mixture_meV_per_atom": -80}, "structure": {"cell": {"a": 6.69}, "sites": [["Np", "4a", 0, 0, 0], ["Pt", "4c", 0.25, 0.25, 0.25], ["Sb", "4b", 0.5, 0.5, 0.5]], "relaxed_in": "r²SCAN", "before_relaxation": {"source": "a calculated one from the Open Quantum Materials Database", "left_out_as_compressed": true, "compared_with": "the relaxed cell, which is over 3% larger"}}, "notes_on_the_results": {"notes": ["The relaxed crystal is itself among the listed phases, one from OQMD.", "With spin–orbit coupling any gap is at most 0.04 eV.", "Without spin–orbit coupling, a narrow gap in r²SCAN of a compound of Sb, Te, Hg or Tl can be too wide as well as too narrow."]}, "run_times": {"relaxation_and_ground_state": ["The learned potential PET-OMat, first guess at the structure, which DFT may not use (3 atoms): 11 s on 4 vCPUs (AMD EPYC).", "r²SCAN single point, 7 runs (spin-polarised): from 13 s (3 atoms, 5×5×5 k-mesh) to 2.7 min (12 atoms, 216 k-points, light settings) on 4 vCPUs (Intel Xeon), summing to 9.4 min.", "r²SCAN single point (6 atoms, 1,372 k-points, spin-polarised): 67 s on 16 vCPUs (Intel Xeon).", "r²SCAN relaxation (3 atoms, 8×8×8 k-mesh, spin-polarised, 5 steps): 65 s on 4 vCPUs (Intel Xeon).", "r²SCAN relaxation, 2 runs (spin-polarised): 25 s (3 atoms, 14×14×14 k-mesh, 2 steps) and 2.4 min (6 atoms, 1,372 k-points, 4 steps) on 16 vCPUs (Intel Xeon).", "r²SCAN single point with band energies, 3 runs (6 atoms, 1,372 k-points, spin-polarised): from 45 s to 74 s (both of those: bands at 3 k-points) on 16 vCPUs (Intel Xeon), summing to 3.2 min.", "r²SCAN single point with band energies (6 atoms, 72 k-points, bands at 11 k-points, spin-polarised): 40 s on 4 vCPUs (Intel Xeon).", "r²SCAN+SOC single point with band energies (6 atoms, 72 k-points, bands at 11 k-points): 3.4 min on 4 vCPUs (Intel Xeon).", "r²SCAN+SOC single point with band energies (6 atoms, 72 k-points, with a search for the band edges over many further k-points): 3.2 min on 16 vCPUs (Intel Xeon).", "Together these used 3.7 vCPU-hours."]}}